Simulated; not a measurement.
{"formula": "Ca5Sb3F", "space_group": "I4/mcm", "property": "refractive index and optical absorption", "method": {"name": "r²SCAN+rVV10 by independent particles, moved to HSE06's gap, without excitons, local fields, phonons or spin–orbit coupling", "program": "dft", "known_error": "In our tests on 54 crystals with direct gaps over 1.2 eV, it missed the refractive index measured below the gap by 3% on average, while Abbe numbers were about a quarter too high, and absorption near the edge was often only half the measured."}, "notes": ["If p, d or f levels of Sb form a band edge, spin–orbit coupling mixes them, which can shrink the spread between polarisations.", "The onsets share the error of HSE06's gap. In our tests on 150 semiconductors to which it gave 1 to 4 eV, HSE06 missed the measured gap by 0.3 eV on average, and was up to about 1 eV too narrow in ionic ones.", "Coordinates of k are in the reciprocal axes of the conventional cell.", "The remaining notes are on the crystal's structure and ground state.", "Without spin–orbit coupling, a narrow gap in r²SCAN+rVV10 of a compound of Sb, Te, Hg or Tl can be too wide as well as too narrow.", "With spin–orbit coupling a gap in r²SCAN+rVV10 is usually too narrow, so it needn't be nearer the real one than the gap without."], "caution": "Some of these results are doubtful; see the notes after them.", "values": {"refractive_index_at_long_wavelengths": 3.12, "electronic_permittivity": 9.72, "refractive_index_at_589_nm": 3.73, "refractive_index_at_589_nm_by_polarisation": {"across c": 3.82, "along c": 3.57}, "birefringence_at_long_wavelengths": 0.216, "birefringence_at_589_nm": 0.253, "abbe_number": null, "onset_of_direct_absorption_at_1_per_μm_eV": 1.1, "onset_above_band_gap_eV": 0.1, "onset_of_direct_absorption_at_10_per_μm_eV": 1.83, "direct_absorption_at_589_nm_per_μm": 17, "efficiency_of_an_ideal_solar_cell_0.5_μm_thick_by_direct_absorption_percent": 28.2}, "structure": {"cell": {"a": 8.442, "c": 13.827}, "sites": [["Ca", "4c", 0, 0, 0], ["Ca", "16l", 0.148, 0.648, 0.1411], ["Sb", "4a", 0, 0, 0.25], ["Sb", "8h", 0.3438, 0.8438, 0], ["F", "4b", 0, 0.5, 0.25]], "relaxed_in": "r²SCAN+rVV10", "starting_structure": "a guess, made by putting other elements into another crystal's structure, and relaxing or resizing it with learned potentials"}, "ground_state": {"method": "r²SCAN+rVV10", "program": "dft", "energy_above_hull_meV_per_atom": 0, "magnetic_order": "none"}, "notes_on_the_results": {"notes": ["Every transition is moved up by 0.10 eV, which makes the least direct gap 1.10 eV, as in HSE06. The band gap in HSE06 is 1.00 eV, and without phonons nothing is absorbed between the two.", "The transition across r²SCAN+rVV10's least direct gap, at a point near k = (0, 0, 0.31), is allowed: its Kane energy 2|p|²/m is 1.30 eV, as a mean over polarisations (2.0 across c and 0.00 along c). That is summed over the 2 transitions within about 0.03 eV of the lowest.", "Some polarisation reaches 1 per μm at 1.10 eV, and at 1.62 eV all of them do, a spread of 0.53 eV. By axis, it is first reached at 1.10 eV across c and 1.62 eV along c.", "Up to 8 eV, the mean ε₂, smoothed, has a peak of 16 at 3.1 eV.", "Light of 589 nm lies above the direct gap, so the index there is the real part of a complex one, which we haven't tested and which can change fast with the wavelength. The mean index doesn't rise from 656 nm to 486, where it is 3.75 and 3.74, so it has no Abbe number.", "Sunlight (AM1.5G) offers 48.3 mA/cm² above the band gap of 1.00 eV, of which a film 500 nm thick on a mirror, with no reflection at its front, absorbs 43.4 by direct transitions. With only the radiative loss of a perfect absorber with that gap, a film's efficiency would be 28.2%.", "Spin–orbit coupling, which is left out, narrows the least direct gap by 0.20 eV, and may move the onsets by as much."]}, "run_times": {"this_property": ["HSE06 single point with band energies (18 atoms, 32 k-points, bands at 3 k-points): 51 s on 16 vCPUs (AMD EPYC).", "r²SCAN+rVV10 single point with independent-particle optics, 2 runs (18 atoms, 75 k-points): 63 s (1 k-point for the optics, 78 empty bands) and 19 min (138 empty bands) on 4 vCPUs (AMD EPYC).", "Together these used 93 vCPU-minutes."]}}